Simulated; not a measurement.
{"formula": "Fe2(OH)3Cl", "space_group": "P2_1/c", "property": "electric field gradients and quadrupole couplings", "method": {"name": "r²SCAN+U (U = 2.5 eV on Fe)", "program": "dft", "known_error": "In our tests on 74 crystals, none a known magnet or with a U, 83 quadrupole couplings lay typically 10% from the measured ones, but small ones can be far off, and in four salts with nearly degenerate d orbitals Fe's Mössbauer splittings were mostly 1.6 to 3 times too large."}, "notes": ["The gradients are for atoms at rest. Vzz is the tensor's principal value of largest size. A coupling is the size of eQVzz/h, for the isotope's tabulated quadrupole moment Q (Stone, IAEA, INDC(NDS)-0833, 2021). A site's number counts its element's sites in the structure's order.", "Our tests had no ²H. Where water or a CH₃, NH₃ or NH₄ group turns, a measured coupling is an average, and can be far smaller.", "The remaining notes are on the crystal's structure and ground state.", "In our tests on oxides, the gap in r²SCAN with a U missed measured ones by 0.5 eV on average, and was about as often too wide as too narrow.", "r²SCAN+U can choose the wrong magnetic order, or give one to a crystal that really has none.", "With a U, an order of the d orbitals can distort a crystal far more than it really does."], "caution": "Some of these results are doubtful; see the notes after them.", "structure": {"cell": {"a": 6.996, "b": 9.334, "c": 6.311, "beta": 90.49}, "sites": [["Fe", "2a", 0, 0, 0], ["Fe", "2b", 0.5, 0, 0], ["Fe", "4e", 0.2497, 0.247, 0.3073], ["O", "4e", 0.0554, 0.2203, 0.0673], ["O", "4e", 0.2395, 0.0201, 0.8211], ["O", "4e", 0.4508, 0.215, 0.0457], ["H", "4e", 0.0508, 0.714, 0.9229], ["H", "4e", 0.2422, 0.519, 0.1795], ["H", "4e", 0.4428, 0.7197, 0.938], ["Cl", "4e", 0.2569, 0.5355, 0.8131]], "relaxed_in": "r²SCAN+U (U = 2.5 eV on Fe)", "starting_structure": "a measured one from the Crystallography Open Database"}, "values": {"sites": {"Fe1": {"Vzz_1e21_V_per_m2": 14.2, "asymmetry": 0.91}, "Fe2": {"Vzz_1e21_V_per_m2": 15.1, "asymmetry": 0.7}, "Fe3": {"Vzz_1e21_V_per_m2": 16.5, "asymmetry": 0.3}, "O1": {"Vzz_1e21_V_per_m2": 10.9, "asymmetry": 0.13, "isotope": "17O", "quadrupole_coupling_size_MHz": 6.72, "highest_NQR_line_MHz": 2.01}, "O2": {"Vzz_1e21_V_per_m2": 10.7, "asymmetry": 0.2, "isotope": "17O", "quadrupole_coupling_size_MHz": 6.65, "highest_NQR_line_MHz": 1.98}, "O3": {"Vzz_1e21_V_per_m2": 10.6, "asymmetry": 0.11, "isotope": "17O", "quadrupole_coupling_size_MHz": 6.57, "highest_NQR_line_MHz": 1.97}, "H1": {"Vzz_1e21_V_per_m2": 4.25, "asymmetry": 0.01, "isotope": "2H", "quadrupole_coupling_size_MHz": 0.294, "highest_NQR_line_MHz": 0.221}, "H2": {"Vzz_1e21_V_per_m2": 4.25, "asymmetry": 0.02, "isotope": "2H", "quadrupole_coupling_size_MHz": 0.294, "highest_NQR_line_MHz": 0.221}, "H3": {"Vzz_1e21_V_per_m2": 4.19, "asymmetry": 0.01, "isotope": "2H", "quadrupole_coupling_size_MHz": 0.29, "highest_NQR_line_MHz": 0.218}, "Cl": {"Vzz_1e21_V_per_m2": 1.87, "asymmetry": 0.18, "isotope": "35Cl", "quadrupole_coupling_size_MHz": 3.69, "highest_NQR_line_MHz": 1.86}}}, "ground_state": {"method": "r²SCAN+U", "program": "dft", "energy_above_hull_meV_per_atom": 0, "magnetic_order": "ferrimagnetic"}, "notes_on_the_results": {"notes": ["By Löwdin's projections, Cl's p orbital along the axis of Vzz holds 1.85 electrons, and the two across it 1.89 each on average. These counts move charge from anions to cations, so they compare only between sites with like neighbours, and to about 0.03 electron. In our tests an imbalance of under 0.2 electron followed the gradient poorly.", "The gradients are those of the magnetic state, whose order, uneven filling of the orbitals or slight distortion can give a site a gradient or an asymmetry that the structure's symmetry forbids. Where it makes a site's atoms differ, the largest is given. Vzz runs from +1.78 to +1.87 at Cl. An NQR line leaves out the hyperfine field of that order, which would split it.", "Where the asymmetry is near 1, Vzz's sign and axis say little.", "The remaining notes are on the crystal's structure and ground state.", "The crystal's relaxation began in space group Pnma with 36 atoms in the primitive cell, and didn't keep that symmetry.", "Its opposed Fe moments are equal, as in an antiferromagnet, and it counts as ferrimagnetic only because no symmetry relates their sites.", "The electrons with a U may settle in several states, and this is the lowest that a search found in this cell."]}, "run_times": {"this_property": ["r²SCAN+U single point with electric field gradients (36 atoms, 96 k-points, spin-polarised): 2.6 min on 16 vCPUs (AMD EPYC).", "r²SCAN+U single point (36 atoms, 96 k-points, spin-polarised): 3.0 min on 16 vCPUs (AMD EPYC).", "Together these used 90 vCPU-minutes."]}}